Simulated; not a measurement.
{"formula": "Zr3Au", "space_group": "Pm-3n", "property": "surface energy and work function", "of": {"face": "(1 0 0)", "terminations": ["Zr, with Zr2Au at 1.38 Å beneath it as cut", "Zr2Au, with Zr at 1.38 Å beneath it as cut"]}, "method": {"name": "r²SCAN on a slab", "program": "dft", "known_error": "In our r²SCAN tests, work functions were 0.2 eV too low on average and up to 0.7 (37 faces of 16 crystals), and five elements' mean surface energies within 21% of measurement; compounds' are untested."}, "notes": ["The surface stress is rough: in our test on one face of a metal, it went from 0.8 to 1.9 N/m with the mesh and the thickness.", "The cut breaks 29.7 Zr–Zr (2.75 to 3.37 Å) and 19.8 Zr–Au (3.08 Å) bonds per nm², for the two new faces together.", "The slab's two sides differ, so its energy and stress are their means, and any pair of numbers is in the order of the terminations.", "The slab is bare and stoichiometric. A learned potential (PET-OMat) chose its cut and starting positions, from which r²SCAN relaxed it, with its middle held. A reconstruction may have been missed, and no other thickness was tried.", "The values leave out spin–orbit coupling."], "structure": {"cell": {"a": 5.508}, "sites": [["Zr", "6c", 0.25, 0, 0.5], ["Au", "2a", 0, 0, 0]], "relaxed_in": "r²SCAN", "starting_structure": "a measured one from the Crystallography Open Database", "slab": {"atoms": 24, "thickness_A": 16.5, "surface_cell": {"a": 5.51, "b": 5.51, "gamma": 90.0}}}, "values": {"mean_surface_energy_J_per_m2": 1.87, "work_function_eV": [3.3, 3.9], "mean_tensile_surface_stress_averaged_over_directions_N_per_m": 1.9, "outer_atoms_move_out_from_slab_middle_A": [{"Zr": -0.12}, {"Zr": -0.11, "Au": -0.18}]}, "ground_state": {"method": "r²SCAN", "program": "dft", "energy_above_hull_meV_per_atom": 0, "magnetic_order": "none"}, "notes_on_the_results": {"notes": ["Another cut of this face gives 1.89 J/m², as the mean of its two sides.", "Another cut of this face gives 1.87 J/m²."]}, "run_times": {"this_property": ["The learned potential PET-OMat, first guess at the structure, which DFT may not use (8 atoms): 18 s on 4 vCPUs (AMD EPYC).", "The learned potential PET-OMat, screening and relaxations of candidate slabs, 3 runs (at most 112 atoms): from 32 s (1 face) to 1.8 min (8 faces) on 16 vCPUs, summing to 2.9 min.", "r²SCAN relaxation in a fixed cell, 6 runs (cell with vacuum): from 39 s (24 atoms, 35 k-points, 6 steps) to 2.7 min (48 atoms, 28 k-points, 6 steps) on 16 vCPUs (AMD EPYC), summing to 7.7 min.", "r²SCAN single point, 8 runs: from 19 s (16 atoms, 588 k-points) to 85 s (24 atoms, 70 k-points, cell with vacuum) on 16 vCPUs, summing to 6.5 min.", "r²SCAN single point, 3 runs (8 atoms): from 33 s (1,200 k-points) to 99 s (1,218 k-points) on 4 vCPUs (AMD EPYC), summing to 3.2 min.", "Together these used 4.8 vCPU-hours.", "These runs were for 6 cuts of its faces together."]}}